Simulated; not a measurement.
{"formula": "UHSBr", "space_group": "R3m", "property": "refractive index and optical absorption", "method": {"name": "r²SCAN+rVV10 by independent particles, moved to HSE06's gap, without excitons, local fields, phonons or spin–orbit coupling", "program": "dft", "known_error": "In our test on PbTe, whose gap spin–orbit coupling nearly closes, this method falsely made it a solar cell of 28% efficiency."}, "notes": ["Spin–orbit coupling, which is left out, splits a partly filled f shell, and may change the gap and this spectrum markedly.", "The onsets share the error of HSE06's gap. We have no test on such magnets, and in our tests on four magnetic dioxides of actinides HSE06 missed the measured gap by 0.3 eV on average.", "The remaining notes are on the crystal's structure and ground state.", "A partly filled 5f shell has several states in r²SCAN, and a calculation can end in one that is up to 0.1 eV per atom above the lowest, with another gap and another ranking of the magnetic orders.", "The ground state's moments on uranium are the spins alone, without the orbital moments that spin–orbit coupling brings. The real moments on uranium, and their order, may be quite different, or they may vanish.", "r²SCAN puts the filled 5f levels of uranium too high and the empty ones too low, so the real gap may be much wider than r²SCAN's.", "The ground state's two gaps alone don't show whether spin–orbit coupling has inverted the bands.", "With spin–orbit coupling a gap in r²SCAN+rVV10 is usually too narrow, unless the bands are inverted, so it needn't be nearer the real one than the gap without.", "r²SCAN+rVV10 can choose the wrong magnetic order, or give one to a crystal that really has none."], "caution": "Some of these results are doubtful; see the notes after them.", "values": {"refractive_index_at_long_wavelengths": 2.72, "electronic_permittivity": 7.39, "refractive_index_at_589_nm": 3.21, "refractive_index_at_589_nm_by_polarisation": {"across c": 3.59, "along c": 2.24}, "birefringence_at_long_wavelengths": 0.793, "birefringence_at_589_nm": 1.348, "abbe_number": null, "onset_of_direct_absorption_at_1_per_μm_eV": 2.7, "onset_above_band_gap_eV": 0.42, "onset_of_direct_absorption_at_10_per_μm_eV": 2.7, "direct_absorption_at_589_nm_per_μm": 0, "efficiency_of_an_ideal_solar_cell_0.5_μm_thick_by_direct_absorption_percent": 7.3}, "structure": {"cell": {"a": 3.817, "c": 19.953}, "sites": [["U", "3a", 0, 0, 0], ["H", "3a", 0, 0, 0.3406], ["S", "3a", 0, 0, 0.5876], ["Br", "3a", 0, 0, 0.7671]], "relaxed_in": "r²SCAN+rVV10", "starting_structure": "a calculated one from the Alexandria database"}, "ground_state": {"method": "r²SCAN+rVV10", "program": "dft", "energy_above_hull_meV_per_atom": 95, "magnetic_order": "ferromagnetic"}, "notes_on_the_results": {"notes": ["Spin–orbit coupling takes much of r²SCAN+rVV10's gap, so this spectrum, which lacks it, may be far from the real one.", "Every transition is moved up by 2.45 eV, which makes the least direct gap 2.70 eV, as in HSE06. The band gap in HSE06 is 2.28 eV, and without phonons nothing is absorbed between the two.", "The transition across r²SCAN+rVV10's least direct gap, at Γ, is weak: its Kane energy 2|p|²/m is 0.10 eV, as a mean over polarisations (0.15 across c and 0.00 along c). That is summed over the 2 transitions within about 0.03 eV of the lowest. The first transition at that point whose mean Kane energy is 1 eV or more lies 3.04 eV higher. But absorption is strong just above that gap, so the transition across the least direct gap doesn't describe the edge.", "Some polarisation reaches 1 per μm at 2.70 eV, and at 2.90 eV all of them do, a spread of 0.21 eV. By axis, it is first reached at 2.70 eV across c and 2.90 eV along c.", "Up to 10 eV, the mean ε₂, smoothed by 0.1 eV, has peaks of 26 at 3.0 eV, 1.1 at 4.8 eV and 7.5 at 6.2 eV.", "The mean index rises by 0.9456 from 656 to 486 nm, for an Abbe number of 2.3, which doesn't count, since the crystal absorbs at or near those wavelengths.", "Sunlight (AM1.5G) offers 9.3 mA/cm² above the band gap of 2.28 eV, of which a film 500 nm thick on a mirror, with no reflection at its front, absorbs 4.0 by direct transitions. With only the radiative loss of a perfect absorber with that gap, a film's efficiency would be 7.3%. With so indirect a gap a real film also absorbs with a phonon's help, as silicon does, and could be far more efficient. That is as uncertain as the absorption near the edge.", "The shift exceeds the gap that it corrects, so the strength of the absorption near the edge is uncertain. Where that absorption is strong, the index is uncertain too, even at long wavelengths. In a magnet one shift for all transitions is crude, and those within an ion's own shell, which colour many such crystals, are missing. Local fields would lower the index and the absorption most for light polarised perpendicular to its layers. In our tests on four layered semiconductors, that index less the one within the layers was 0.2 to 0.6 too high, so a large birefringence may be half the real one, and a small one many times too small or of the wrong sign. With uranium, spin–orbit coupling could lower the edge by anything from almost nothing to about 1.2 eV, and no value from this spectrum is corrected for that. If p, d or f levels of uranium form a band edge, spin–orbit coupling mixes them, which can brighten a weak or forbidden transition, though not one that parity forbids, and can shrink the spread between polarisations. r²SCAN+rVV10 misplaces the f levels of uranium, so the transitions from or to them are unreliable."]}, "run_times": {"this_property": ["HSE06 single point with band energies, 2 runs (4 atoms, 108 k-points, bands at 3 k-points, spin-polarised): 33 to 56 s each on 16 vCPUs (Intel Xeon).", "PBEsol+U single point, 4 runs (4 atoms, 32 k-points, spin-polarised): 7 to 32 s each on 4 vCPUs (Intel Xeon), summing to 56 s.", "PBEsol+U search for the lowest filling of the orbitals (4 atoms, 32 k-points, spin-polarised, light settings): 77 s on 4 vCPUs (Intel Xeon).", "r²SCAN+rVV10 single point with independent-particle optics, 2 runs (4 atoms, 512 k-points, spin-polarised): 73 s (1 k-point for the optics, 18 empty bands) and 2.7 min (29 empty bands, k·p interpolation between the k-points) on 4 vCPUs (Intel Xeon).", "Together these used 48 vCPU-minutes."]}}